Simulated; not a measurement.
{"formula": "Fe2Pd8Au", "space_group": "C2/m", "property": "magnetocrystalline anisotropy and orbital moments", "method": {"name": "r²SCAN with spin–orbit coupling, in the projected form, by second variation, summed by tetrahedra", "program": "dft", "known_error": "On 20 ferromagnetic metals in our tests, given their measured structures and orders, it had the measured easy direction for 16 and the anisotropy constant within a factor of two for 10, but another order can reverse its sign. r²SCAN has no unique form for spins that can tilt. On 60 random magnets with small cells, in the DFT code but with smearing, older PAW data and coarser k-meshes, the spin–orbit part in its multicollinear form, which we trust less, differed from the projected form's by a median of 21%, and had the other sign for 6. In the projected form, second variation came within 10% of self-consistent runs for 56 of the 58 of those that had both."}, "notes": ["The anisotropy field is 2K/M, the magnetic hardness is √(K/μ₀M²), and the bound on the energy product is for a coercivity as large as that field.", "With so heavy an element, second variation can be a third off a self-consistent result.", "The anisotropy is for 0 K, and includes the dipolar energy. We haven't tested the orbital moments against measurements.", "An element's sites are numbered as they come in the structure.", "The remaining notes are on the crystal's structure and ground state.", "r²SCAN puts the magnetic metals Cr, Fe and Co too low in energy beside many of their compounds, so one that has been made can seem unstable, most of all where that element is among its competing phases.", "r²SCAN can give a metal moments that are too large, or that the real one lacks, and can choose the wrong order."], "values": {"anisotropy_constant_MJ_per_m3": 0.26, "anisotropy_energy_meV_per_magnetic_atom": 0.13, "easy_axis": "b", "hard_axis": "[2 0 −3]", "direction_is_clear_of_the_k_point_error": true, "anisotropy_field_T": 1.0, "magnetic_hardness_parameter": 0.88, "bound_on_the_energy_product_kJ_per_m3": 84, "spin_magnetisation_T": 0.65, "orbital_moments_μB": {"spins along b": {"Fe": 0.061, "Pd1": 0.032, "Pd2": 0.029, "Pd3": 0.034, "Pd4": 0.031, "Au": 0.023}, "spins along [0.36 0 1]": {"Fe": 0.06, "Pd1": 0.034, "Pd2": 0.031, "Pd3": 0.026, "Pd4": 0.027, "Au": 0.025}}}, "structure": {"cell": {"a": 13.877, "b": 3.94, "c": 6.237, "beta": 107.1}, "sites": [["Fe", "4i", 0.276, 0, 0.3476], ["Pd", "4i", 0.1012, 0, 0.4657], ["Pd", "4i", 0.1823, 0, 0.9164], ["Pd", "4i", 0.3521, 0, 0.7901], ["Pd", "4i", 0.4532, 0, 0.2746], ["Au", "2a", 0, 0, 0]], "relaxed_in": "r²SCAN", "starting_structure": "a calculated one from the Alexandria database"}, "ground_state": {"method": "r²SCAN", "program": "dft", "energy_above_hull_meV_per_atom": 7, "magnetic_order": "ferromagnetic"}, "notes_on_the_results": {"notes": ["Spin–orbit coupling is added to the collinear state by second variation. In r²SCAN the spin moments within atomic spheres are Fe 3.54, Pd1 0.30, Pd2 0.29, Pd3 0.30, Pd4 0.24, Au 0.05 μB. The magnetic atoms are taken to be those of Fe.", "The easiest direction is b. Spins along [0.36 0 1] cost 0.134 meV per magnetic atom more, and along [2 0 −3], the hardest, 0.287. The barrier between the first two is K = 0.263 MJ/m³, to within about 0.050 from the k-points and how they are summed.", "In meV per magnetic atom, the energy along [0.36 0 1] less that along b is made of +0.143 from spin–orbit coupling in second variation with smearing, −0.051 from removing the smearing and +0.041 from the dipolar fields between the atoms (without a sample's shape). Half the change in each element's spin–orbit energy is Fe +0.118, Pd +0.105, Au −0.113. That splits what two elements cause together equally between them, and would add up to the first part if second order were exact.", "Orbital moments are means over a site's atoms, projected on orthogonalised (Löwdin) atomic orbitals, in second variation, and positive where parallel to the atom's spin.", "The dipolar part is summed over the spin density of the run without spin–orbit coupling. It leaves out each atom's field on itself, taking an atom to be all the points that lie nearest to it.", "In its projected form, r²SCAN sees the spin density only along the direction that is being tested, so a tilt of the spins away from that direction has no exchange field.", "The finest k-mesh has 2,160 points. The directions' energies are summed on it by tetrahedra, which have no smearing but converge more slowly with the k-mesh. The density, the spin and orbital moments and the elements' shares have a Gaussian smearing of 0.1 eV. The PAW data and the cutoff, of 561 eV, are the defaults of the DFT code."]}, "run_times": {"this_property": ["r²SCAN single point (11 atoms, 270 k-points, spin-polarised): 62 s on 8 vCPUs (Intel Xeon).", "NumPy and SciPy, dipolar sum over the spin density: 6 s on 8 vCPUs (Intel Xeon).", "r²SCAN single point with force-theorem magnetic anisotropy, continued from the converged state (11 atoms, 270 k-points, 2,160-point k-mesh for the non-self-consistent bands, spin-polarised): 6.7 min on 8 vCPUs (Intel Xeon).", "Together these used 62 vCPU-minutes."]}}